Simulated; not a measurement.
{"formula": "Dy2OS2", "space_group": "Pnma", "property": "point defect", "of": {"defect": "Sm on Dy's site", "site": ["Dy", "4c", 0.0408, 0.25, 0.2054]}, "method": {"name": "HSE06 supercell at one k-point, with the atoms held where r²SCAN left them after a search in PBEsol, and corrected for its size, with the 4f electrons of Sm held in the core, as many as Sm³⁺ has", "program": "VASP 6.6.1, with our DFT code for the band gap and the permittivities, and pydefect 0.10.1 for the correction", "known_error": "This sort of defect wasn't checked systematically, but donors' levels deeper than 0.1 eV were 0.3 eV from measured ones on average, and anion vacancies' 0.5 eV; any level at which the 4f shell of Sm gains or loses an electron is missing, and so is any charge that needs one; it binds localised holes less deeply than our study in r²SCAN, by up to 2 eV in the widest gaps."}, "notes": ["The 4f electrons of Sm are held in the core, so any band edge, level or trapping that they would bring is left out.", "An electron that might trap itself beside it wasn't sought. Only the nearest neighbours are listed, so longer bonds may be left out.", "The remaining notes are on the crystal's structure and ground state.", "Dy is calculated as trivalent, with its 4f electrons held in the core, so their moment and levels are left out. Its PAW file is pslibrary's, regenerated with an added f projector that was set by agreement with VASP.", "The gap in r²SCAN is usually too narrow, but the 4f levels that are left out, above all Pr's and Tb's, can really lie inside a wide gap, and make the real one narrower still."], "caution": "Some of these results are doubtful; see the notes after them.", "structure": {"cell": {"a": 15.536, "b": 3.796, "c": 6.727}, "sites": [["Dy", "4c", 0.0408, 0.25, 0.2054], ["Dy", "4c", 0.1645, 0.25, 0.7557], ["O", "4c", 0.0307, 0.25, 0.8689], ["S", "4c", 0.3187, 0.25, 0.5454], ["S", "4c", 0.4004, 0.25, 0.0133]], "relaxed_in": "r²SCAN", "starting_structure": "a measured one from the Crystallography Open Database"}, "values": {"host_band_gap_eV": 3.13, "stable_charges": [0], "transition_levels": []}, "ground_state": {"method": "r²SCAN", "program": "our DFT code", "energy_above_hull_meV_per_atom": 12, "magnetic_order_without_4f_moments": "none"}, "notes_on_the_results": {"notes": ["Charges from +2 to −2 were calculated, in a supercell of 80 atoms whose images lie 10.1 Å apart. There, at one mean-value k-point, away from Γ, VASP relaxed 17 defect structures with PBEsol, and then, with r²SCAN, the best at each charge that the defect held. A relaxation stops, often at its first step in the second functional, once it is predicted to gain under 4 meV more in the first or 8 meV in the second, and that gain is counted. One that runs out of steps may have up to 50 meV left. The size correction (after Kumagai and Oba) uses a static permittivity of 15.3 to 18.1 by axis. Of two sites it is on the one that is lowest at a charge of 0, by 0.13 eV in PBEsol. Its other charges were started only there, and on another site its levels may differ.", "VASP then ran HSE06 on two of the defect's structures and on the perfect cell, with the atoms held. Those are the states that were stable in r²SCAN or might become so, and the hybrid hasn't tested any other charge. The valence-band top is the perfect cell's highest level, moved by r²SCAN's step from its k-point to the true top, and the gap of 3.1 eV is HSE06's by our DFT code. The 4f electrons of Dy are held in the core, so any band edge, level or trapping that they would bring is left out.", "The defect is neutral at every Fermi level, with no level found in the gap. No positive state was found to be stable in the gap (though the crossing (+1/0) lies only 0.13 eV inside the valence band). No negative state was found to be stable in the gap.", "Counting from the valence-band top, the study from r²SCAN's energies, in the same gap, has (+1/0) at 0.10 eV. That study's energy at a charge of +1 isn't plain r²SCAN's, whose self-interaction tends to spread a carrier. The trapped hole's energy is taken from its orbital, as calculated in the same structure without that carrier.", "At a charge of 0, it has 3 O at 2.33 Å and 5 S at 2.93 to 3.08 Å, where Dy had 3 O at 2.26 Å and 5 S at 2.89 to 3.09 Å.", "HSE06 often makes so wide a gap too narrow, by a few tenths of an eV or, in the widest, by over 2 eV, so levels may lie further from one edge or both than is given, and one just inside the true gap may be missed.", "Another form of this crystal is 3 meV per atom lower, so this one may be unstable to a distortion that this supercell can't hold."]}, "run_times": {"this_property": ["Our DFT code, r²SCAN single point (20 atoms, 24 k-points): 19 s on 4 vCPUs (Intel Xeon).", "Our DFT code, HSE06 single point (20 atoms, 24 k-points): 2.0 min on 16 vCPUs (AMD EPYC).", "Our DFT code, r²SCAN single point with band energies (20 atoms, 64 k-points, bands at 4 k-points): 28 s on 4 vCPUs (Intel Xeon).", "Our DFT code, r²SCAN DFPT Γ-point phonons, permittivity and Born charges with their ground state (20 atoms, 40 k-points, 384-point k-mesh for the field's response in a reduced basis): 12 min on 16 vCPUs (AMD EPYC).", "pydefect, finite-size charge corrections, 20 runs: 1 to 5 s each on 4 vCPUs, summing to 46 s.", "Its runs, timed or not, include those on the perfect crystal, and the semilocal search for the defect's structures."]}}